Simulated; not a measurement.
{"formula": "LiGdO2", "space_group": "P2_1/c", "property": "band gap", "method": {"name": "HSE06, without phonons or spin–orbit coupling", "program": "dft", "known_error": "In our tests on crystals other than halides to which it gave 4 to 6 eV, HSE06 missed 14 measured band gaps by 0.4 eV on average, nearly always too narrow, and 28 edges of absorption by as much, either way."}, "notes": ["HSE06 with spin–orbit coupling isn't set up here for magnets.", "The remaining notes are on the crystal's structure and ground state.", "r²SCAN can choose the wrong magnetic order, or give one to a crystal that really has none."], "caution": "The crystal's structure or ground state is in some doubt; see the notes after the results.", "values": {"band_gap_eV": 5.33, "gap_type": "direct", "valence_top_at": "Γ", "conduction_bottom_at": "Γ", "least_direct_gap_eV": 5.33, "band_gap_with_spin_orbit_eV": null}, "structure": {"cell": {"a": 6.364, "b": 6.094, "c": 6.505, "beta": 120.42}, "sites": [["Li", "4e", 0.1927, 0.1638, 0.4118], ["Gd", "4e", 0.2737, 0.6343, 0.5322], ["O", "4e", 0.0521, 0.6046, 0.7367], ["O", "4e", 0.476, 0.1867, 0.1289]], "relaxed_in": "r²SCAN", "starting_structure": "a calculated one from the Open Quantum Materials Database"}, "ground_state": {"method": "r²SCAN", "program": "dft", "energy_above_hull_meV_per_atom": 11, "band_gap_eV": 4.23, "magnetic_order": "antiferromagnetic"}, "notes_on_the_results": {"notes": ["The remaining notes are on the crystal's structure and ground state.", "The crystal lies 11 meV per atom above another structure of this formula, one from the Materials Project in space group Pnma."]}, "run_times": {"this_property": ["HSE06 single point with band energies (16 atoms, 3×3×3 k-mesh, bands at 8 k-points, spin-polarised): 54 s on 16 vCPUs (Intel Xeon)."]}}